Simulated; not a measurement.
{"title": "Ga dissolved in WSi₂", "series": ["Ga in silicides, between the sites", "Ga in silicides, on a metal's site", "Ga in silicides, on a non-metal's site", "Guests in WSi₂, between the sites", "Guests in WSi₂, on the Si site", "Guests in WSi₂, on the W site"], "method": "Plane-wave PAW DFT in our DFT code, in a neutral periodic cell of the ideal crystal, of fixed size, at 0 K, with no zero-point energy or spin–orbit coupling. The learned potential PET-OMat-S 1.0 proposed starting structures, and gives none of the values. r²SCAN relaxed them with quicker settings: a 2×2×2 k-mesh, a smearing of 0.2 eV, coarser grids, larger cores for a host's late metals, and plane waves that fade out around 390 eV. r²SCAN's energies are single points at those structures, on a 5×5×5 mesh (interpolated from a coarser one) with that cutoff at 390 eV and a search for lower electronic and magnetic states, and are extrapolated from a smearing of 0.1 eV to none. PBEsol, RPBE and optB86b-vdW gave single points on the coarse mesh, with spin only where r²SCAN has moments and with those structures stretched to each one's own lattice, and take r²SCAN's correction for the mesh.", "definitions": "A solution energy is that of putting one guest atom in the crystal, and is positive where that costs energy. The guest comes from orthorhombic (α) Ga. A removed host atom goes to a reservoir at either of two limits. Each is where the host meets that pure element (body-centred cubic W; diamond-cubic Si) or, if that comes first, where the other element's vacancies cost nothing. Each method has its own limits, which are named as in r²SCAN. These are outer bounds, which ignore antisites, the host's other compounds and any that the guest would form. A relaxation volume is by how much the defect would swell the crystal at a fixed shape (which the bulk modulus also assumes), from the cell's pressure. The strain energy is roughly what that swelling would take off the solution energy, and hasn't been taken off. A route's highest saddle includes the making of any vacancy, and so is its activation energy in equilibrium, along its easiest direction. Routes and sites that aren't listed aren't compared, and may be lower.", "known_errors": "These solution energies haven't been checked against measurements. Interstitials' barriers in compounds haven't been checked against measurements. In compounds, activation energies were on average 51% off the measured ones, and 9 of 10 were too high. That misses our mark for the values. In tests, a final mesh 1.6 times as dense moved 9 solution energies by 0.03 eV on average (0.9% of their size, and 0.06 eV at most). Cells of twice the size moved 15 solution energies by 0.05 eV on average (1.4% of their size, and 0.19 eV at most). VASP in our DFT code's place moved 9 solution energies by 0.01 eV on average (0.3% of their size, and 0.03 eV at most).", "doubts": ["Some of these results are doubtful; see the notes after them."], "host": {"name": "WSi₂", "structure": "tetragonal MoSi₂ type", "space_group": "I4/mmm (139)", "r²SCAN lattice constants, Å": [3.212, 3.212, 7.804], "r²SCAN bulk modulus, GPa": 234, "supercell": "192 sites, at least 15.03 Å from their images", "formation energy, eV per atom": {"r²SCAN": -0.31, "PBEsol": -0.45, "RPBE": -0.3, "optB86b-vdW": -0.31}, "r²SCAN mean Bader charges, e": {"W": 0.09, "Si": -0.04}, "r²SCAN chemical potentials, in eV from the pure elements'": {"W-rich": {"W": 0.0, "Si": -0.47}, "Si-rich": {"W": -0.94, "Si": 0.0}}}, "sites": {"on the W site": {"solution energy, eV": {"against pure W": {"r²SCAN": 4.64, "PBEsol": 4.29, "RPBE": 4.2, "optB86b-vdW": 4.23}, "W-rich": {"r²SCAN": 4.64, "PBEsol": 4.29, "RPBE": 4.2, "optB86b-vdW": 4.23}, "Si-rich": {"r²SCAN": 3.71, "PBEsol": 2.95, "RPBE": 3.29, "optB86b-vdW": 3.3}}, "agreement": "r²SCAN, PBEsol, RPBE and optB86b-vdW put its value against pure W from 4.20 to 4.64 eV, a spread of 9% of r²SCAN's value.", "in r²SCAN": {"guest's nearest atoms' distances, Å": {"Si": [2.65, 2.66, 2.68, 2.68, 2.69, 2.69, 2.7, 2.7, 2.7, 2.7], "W": [3.18, 3.19, 3.21, 3.22]}, "guest's Bader charge, e": 0.43, "guest's Bader volume, Å³": 12.3, "guest's moment, μB": 0.0, "relaxation volume, Å³": 4.7, "those distances in the perfect crystal, Å": {"Si": [2.61, 2.61, 2.61, 2.61, 2.61, 2.61, 2.61, 2.61, 2.61, 2.61], "W": [3.21, 3.21, 3.21, 3.21]}, "guest's distance from the site, Å": 0.02, "largest move of a host atom, Å": 0.1, "strain energy of the fixed cell, eV": 0.01, "atoms around the guest (x y z from it, Å)": "Si 0.02 0.01 -2.65; Si 0.02 0.01 2.66; Si -1.66 -1.67 -1.29; Si -1.66 -1.67 1.29; Si -1.65 1.68 -1.29; Si -1.65 1.68 1.29; Si 1.69 -1.66 -1.29; Si 1.69 -1.66 1.29; Si 1.69 1.68 -1.29; Si 1.69 1.68 1.29; W -3.18 0.01 0.00; W 0.02 -3.19 0.00; W 0.02 3.21 0.00; W 3.22 0.01 0.00"}}, "on the Si site": {"solution energy, eV": {"against pure Si": {"r²SCAN": 0.39, "PBEsol": 0.54, "RPBE": 0.48, "optB86b-vdW": 0.41}, "W-rich": {"r²SCAN": -0.07, "PBEsol": -0.13, "RPBE": 0.02, "optB86b-vdW": -0.05}, "Si-rich": {"r²SCAN": 0.39, "PBEsol": 0.54, "RPBE": 0.48, "optB86b-vdW": 0.41}}, "agreement": "r²SCAN, PBEsol, RPBE and optB86b-vdW put its value against pure Si from 0.39 to 0.54 eV, a spread of 38% of r²SCAN's value.", "in r²SCAN": {"guest's nearest atoms' distances, Å": {"Si": [2.58, 2.62, 2.62, 2.62, 2.62, 3.19, 3.2, 3.2, 3.2], "W": [2.63, 2.67, 2.67, 2.67, 2.67]}, "guest's Bader charge, e": 0.15, "guest's Bader volume, Å³": 11.8, "guest's moment, μB": 0.0, "relaxation volume, Å³": 2.4, "those distances in the perfect crystal, Å": {"Si": [2.58, 2.63, 2.63, 2.63, 2.63, 3.21, 3.21, 3.21, 3.21], "W": [2.61, 2.61, 2.61, 2.61, 2.61]}, "guest's distance from the site, Å": 0.03, "largest move of a host atom, Å": 0.05, "strain energy of the fixed cell, eV": 0.0, "atoms around the guest (x y z from it, Å)": "Si 0.00 0.00 2.58; Si 1.61 1.61 -1.30; Si 1.61 -1.61 -1.30; Si -1.61 -1.61 -1.30; Si -1.61 1.61 -1.30; W 0.00 0.00 -2.63; W 1.63 1.63 1.34; W 1.63 -1.63 1.34; W -1.63 1.63 1.34; W -1.63 -1.63 1.34; Si 3.19 0.00 0.03; Si 0.00 3.20 0.03; Si 0.00 -3.20 0.03; Si -3.20 0.00 0.03"}}, "added, as an interstitial": {"solution energy, eV": {"r²SCAN": 6.37, "PBEsol": 6.35, "RPBE": 6.22, "optB86b-vdW": 6.14}, "agreement": "r²SCAN, PBEsol, RPBE and optB86b-vdW put it from 6.14 to 6.37 eV, a spread of 4% of r²SCAN's value.", "in r²SCAN": {"form": "The guest is on a site of Si, 0.08 Å from its centre. An atom of Si (3.7 Å from the guest) lies off the sites, 2.18 Å from an atom of Si.", "guest's nearest atoms' distances, Å": {"Si": [2.48, 2.56, 2.6, 2.64, 2.69, 3.16, 3.16], "W": [2.6, 2.66, 2.67, 2.69, 2.71]}, "guest's moment, μB": 0.0, "relaxation volume, Å³": 21.1, "atoms around the guest (x y z from it, Å)": "Si 1.67 -1.19 1.39; Si 0.06 -0.04 -2.56; W -1.58 1.59 -1.31; Si -1.56 1.59 1.34; Si -1.60 -1.59 1.37; W -1.61 -1.64 -1.33; W 1.70 1.58 -1.30; W 0.03 -0.01 2.69; Si 1.67 1.62 1.34; W 1.70 -1.67 -1.28; Si -3.16 -0.03 0.00; Si 0.06 3.16 0.00; Si -0.39 -3.24 -0.05; Si 3.33 0.01 -0.03", "strain energy of the fixed cell, eV": 0.13}}}, "compared": {"W-rich": {"lowest of these sites": {"r²SCAN": "Si site", "PBEsol": "Si site", "RPBE": "Si site", "optB86b-vdW": "Si site"}, "each route's highest saddle over the guest on its lowest site, eV": {"as an interstitial": {"r²SCAN": 6.92, "PBEsol": 6.94, "RPBE": 6.71, "optB86b-vdW": 6.65}, "by Si vacancies": {"PBEsol": 2.46, "RPBE": 2.12, "optB86b-vdW": 2.24}}, "lowest of these routes": {"r²SCAN": "by Si vacancies", "PBEsol": "by Si vacancies", "RPBE": "by Si vacancies", "optB86b-vdW": "by Si vacancies"}}, "Si-rich": {"lowest of these sites": {"r²SCAN": "Si site", "PBEsol": "Si site", "RPBE": "Si site", "optB86b-vdW": "Si site"}, "each route's highest saddle over the guest on its lowest site, eV": {"as an interstitial": {"r²SCAN": 6.46, "PBEsol": 6.27, "RPBE": 6.25, "optB86b-vdW": 6.19}, "by Si vacancies": {"r²SCAN": 2.91, "PBEsol": 3.13, "RPBE": 2.57, "optB86b-vdW": 2.71}}, "lowest of these routes": {"r²SCAN": "by Si vacancies", "PBEsol": "by Si vacancies", "RPBE": "by Si vacancies", "optB86b-vdW": "by Si vacancies"}}}, "notes_on_the_results": {"doubts": ["In r²SCAN the guest and a vacancy on the Si sites still repel by 0.26 eV when 4.51 Å apart. If that comes from the cell's size, that site's solution, binding and activation energies are off by up to as much.", "With the quicker settings r²SCAN also found a structure 0.11 eV under the lowest interstitial, in which the defect has come apart or disordered the host. It isn't counted.", "The route as an interstitial has doubts, which its own record lists.", "The route by Si vacancies has doubts, which its own record lists."]}, "run_times": ["r²SCAN relaxation of the perfect supercell, in our DFT code (192 atoms): 130 s on 16 vCPUs (AMD EPYC).", "r²SCAN single points at the full cutoff, on the fine mesh with a search for lower electronic states, and on the coarse mesh, in our DFT code, 9 runs (192 to 193 atoms): 683 to 1,627 s each on 32 vCPUs (AMD EPYC, Intel Xeon).", "single points in PBEsol, RPBE, optB86b-vdW, in our DFT code, 4 runs (192 to 193 atoms): 189 to 2,670 s each on 8 vCPUs (AMD EPYC, AMD EPYC 9755, Intel Xeon).", "relaxations of a reference crystal or molecule in each functional, in our DFT code, 8 runs (1 to 8 atoms): 4 to 217 s each on 8 vCPUs (AMD EPYC, Intel Xeon).", "a search for single sites' forms with the learned potential PET-OMat-S 1.0, which only proposes structures, 2 runs (192 atoms): 59 to 72 s each on 4 vCPUs (Intel Xeon).", "r²SCAN relaxations of one site, in our DFT code, 2 runs (192 atoms): 194 to 330 s each on 8 vCPUs (AMD EPYC, Intel Xeon).", "a search for forms and paths with the learned potential PET-OMat-S 1.0, which only proposes structures (193 atoms): 805 s on 8 vCPUs (Intel Xeon).", "a stretch of the search for the lowest path, which is many r²SCAN relaxations and elastic bands, in our DFT code, 5 runs (193 atoms): 959 to 3,228 s each on 16 vCPUs (AMD EPYC, Intel Xeon)."]}